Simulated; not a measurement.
{"property": "capture of carriers at a defect's level", "host": "α-Al₂O₃", "formula": "Al2O3", "space_group": "R-3c", "defect": "Ca on a site of Al next to a vacancy of Al", "symbol": "Ca_Al–v_Al", "level": "(-1/-2)", "series": ["Capture at the levels of Ca_Al–v_Al in α-Al₂O₃", "Capture at the (-1/-2) level of Ca_Al in α-Al₂O₃, alone and with a neighbouring defect", "Capture at the (-1/-2) level of v_Al in α-Al₂O₃, alone and with a neighbouring defect"], "method": "Every value is calculated by DFT, and not measured, in our plane-wave PAW DFT code. Each is under its method's name: the screened hybrid HSE06; DD-r²SCAN, which is r²SCAN with a share of 1/ε∞ = 0.322 of unscreened exact exchange; the middle-range hybrid HISS; or plain r²SCAN, whose gap is too narrow. The cell has 190 sites, on r²SCAN's lattice, with one mean-value k-point and smooth cutoffs centred on 510 eV (HSE06 and HISS) and 540 eV (DD-r²SCAN and r²SCAN). Each charge's start came from a search of many sites, shapes and spins in r²SCAN and HSE06, on an earlier build. HSE06 relaxed those starts. To find two states that a downhill path joins, one charge's structure is then given the other charge and relaxed. Each method relaxed both states at those spins, and followed each along the line through the minima, with closed shells kept unpolarised. Lower electronic states were searched for at both minima's structures, and not at the other points. The points take a looser SCF tolerance than the default, which moved a test's energy by under 0.2 meV. Where the carrier leaves its orbital on the defect, the difference of the two curves is extended as a straight line. Levels have Kumagai and Oba's correction (Phys. Rev. B 89, 195205), and count from that method's own band edges. The ions beyond the cell are added, as a second vibration that a point charge displaces, to the relaxation energies, Huang–Rhys factors, light, barriers and cross-sections. Cross-sections follow Alkauskas, Yan and Van de Walle (Phys. Rev. B 90, 075202), on each method's anharmonic curves. All take HSE06's electron–phonon coupling with the bands within 26 meV of the edge, uncorrected for the cell's charge, and a point charge's Sommerfeld factor at HSE06's harmonic mean mass. That analysis is by our own code. There is no spin–orbit coupling, dispersion term, vibrational entropy or narrowing of the gap by vibrations.", "lab_check": {"result": "This kind missed most of the marks that were set before it was compared with measurements. Only its levels passed. The figures are HSE06's, mostly for Si, Ge and GaN, and no gate oxide or silicon nitride was checked.", "levels": "Passed in HSE06 and DD-r²SCAN, and missed in the other two. 55 of 57 were found, and missed by 0.13 eV on average (10% of the gap), and by up to 0.67. DD-r²SCAN's missed by 0.13, HISS's by 0.18 and r²SCAN's by 0.28. Differences within a host missed by 0.14 eV, which is 90% of their mean size, though those over 0.2 eV had the right sign in 93% of pairs. The only three in oxides (Ga₂O₃ and ZnO) were all about 0.4 eV too shallow (34 to 71% of their depth). HSE06's gaps of GaN and AlN are 8% too narrow, and the other hybrids' 5 to 16% too wide. Oxides' gaps may be further off.", "relaxation_energies": "Missed. 20 were too large by 0.17 eV on average (53% of the measured mean), as an offset and not a factor, and the other hybrids' were larger still. In GaN about 0.07 eV of that comes from how the measured ones are defined. Changes within a host were good to 28%, and those over 0.1 eV had the right sign in 96% of pairs. Ten phonon energies were 37% too low, largely as they leave out the ions beyond the cell.", "light": "Missed. All 16 energies were too low, by 0.45 eV on average (17%; DD-r²SCAN's missed by 12% and HISS's by 11%) and by up to 1.3 in ZnO, though changes over 0.2 eV within a host all had the right sign. Ten widths in GaN were within 11% on average, but their order was unreliable.", "cross_sections": "Missed badly. 30 of 44 got a value. The 16 that release under three times their relaxation energy were off by a median factor of 10, and by up to 10⁵. The other 14 were off by a median factor of about 6,000, and by up to 10¹⁰ or more, nearly all too low, as were all 7 at attractive centres.", "barriers": "Missed. The cross-sections' own had a value for only 11, which missed by 0.02 eV on average, or as much as their size. Of the 16 classical barriers on the curves, 8 were under 0.1 eV, and the rest were 0.12 to 2.3 eV. So a high barrier or a small cross-section here doesn't show that the real capture is slow."}, "known_error": "A random sample, of 69 levels of 25 defects, was repeated in HSE06 in a cell about twice as large, at one k-point. In gaps over 2 eV the levels moved by 0.3% of the gap on average, the relaxation energies by 1.5% of their mean and the barriers by 5% of theirs. In narrower gaps those were 1.3%, 7% and 27%, the last mostly in a few cases. Cross-sections typically moved under twofold, but at worst by over 10⁵ (in Ge). By the later, fuller set of those repeats, about one in nine distances between the minima, and one in seven Huang–Rhys factors, moved by 10% or more. Searching 26 crossings in all coordinates changed their barriers by about 20% of their mean, and lowered 5 by over 0.1 eV. In a small cell, VASP's HSE06 repeated 172 sums of the two relaxation energies to 0.3% of their mean in the wider gaps, and to 0.5% in the narrower. In one more it ended in another electronic state, and was 55% higher. A barrier that rests on an extended curve is rough. Searching 61 defects again, with three times the random moves, found a lower state at 7 of their 183 stable charges (4%).", "definitions": "Q is the mass-weighted distance along the straight line from the higher charge's minimum (x = 0) to the lower's (x = 1). A charge's relaxation energy is its energy at the other's structure above its own minimum. Its phonon energy is from the cell's curvature along Q about that minimum, and its Huang–Rhys factor counts the phonons in its relaxation. A barrier on the curves is the least classical energy at which the two states meet, with the carrier at its band's edge. Tunnelling or a crossing off the line can make a real activation energy far lower, and a repulsive centre's field adds to it. Marcus's is (released − λ)²/4λ, for the mean relaxation energy λ, where the two are within twofold. A capture is inverted if it releases more than the final charge's relaxation energy. Light's energies are vertical ones, between the level and that band's edge. They're given where they lie in the gap and both charges keep the carrier on the defect, and don't show that it glows. A width is at half height, for a Gaussian. It takes one vibration along the line for all those in the cell, and so is narrower than they would give wherever soft and stiff ones both take part. A cross-section is for direct capture by many phonons alone, into one final structure, and is the coefficient over √(3kT/m), with the density-of-states mass. It leaves out capture through excited or hydrogen-like states, other vibrations, Auger capture and light, so a real one can be far larger. The carrier is taken to be in its band, though many oxides trap holes by themselves. A host's atom between the sites, with an empty site beside it, has sometimes just swung aside by about 1 Å, with its bonds whole. A small v is a vacancy.", "notes_with_values_in_HSE06_unless_they_name_another_method": ["Some of these results are doubtful; see the notes after them."], "band_gap_eV": {"HSE06": 8.11, "DD-r²SCAN": 10.15, "HISS": 9.45, "r²SCAN": 7.15}, "level_above_valence_band_eV": {"HSE06": 1.6, "DD-r²SCAN": 2.68, "HISS": 2.13, "r²SCAN": 0.98}, "distance_between_the_minima_u½Å": {"HSE06": 1.48, "DD-r²SCAN": 1.6, "HISS": 1.6, "r²SCAN": 0.82}, "longest_move_of_an_atom_Å": {"HSE06": 0.16, "DD-r²SCAN": 0.19, "HISS": 0.19, "r²SCAN": 0.09}, "part_of_each_relaxation_energy_from_ions_beyond_the_cell_eV": 0.39, "states": [{"charge": -1, "net_spin_μB": 1, "structure_in_HSE06": "One Al lies between the sites, with 6 O at 1.83 to 1.97 Å. One Ca lies 0.44 Å from a 6-fold site of Al, with 7 O at 2.12 to 2.89 Å. A 6-fold site of Al is empty, 2.02 Å from the Al and 2.46 Å from the Ca. A 6-fold site of Al is empty, 1.83 Å from the Al and 5.11 Å from the Ca. The two empty sites are 3.85 Å apart. Those two atoms are 3.59 Å apart. Of the host's other atoms, these have drawn together: O–O from 2.53 to 1.45 Å.", "relaxation_energy_eV": {"HSE06": 1.08, "DD-r²SCAN": 1.58, "HISS": 1.56, "r²SCAN": 0.58}, "phonon_energy_meV": {"HSE06": 60, "DD-r²SCAN": 63, "HISS": 63, "r²SCAN": 56}, "Huang_Rhys_factor": {"HSE06": 15.0, "DD-r²SCAN": 23.0, "HISS": 22.0, "r²SCAN": 7.1}}, {"charge": -2, "net_spin_μB": 0, "structure_in_HSE06": "One Al lies between the sites, with 6 O at 1.83 to 1.98 Å. One Ca lies 0.44 Å from a 6-fold site of Al, with 7 O at 2.12 to 2.90 Å. A 6-fold site of Al is empty, 2.02 Å from the Al and 2.46 Å from the Ca. A 6-fold site of Al is empty, 1.83 Å from the Al and 5.12 Å from the Ca. The two empty sites are 3.85 Å apart. Those two atoms are 3.60 Å apart. Of the host's other atoms, these have drawn together: O–O from 2.53 to 1.45 Å.", "relaxation_energy_eV": {"HSE06": 1.52, "DD-r²SCAN": 1.71, "HISS": 1.72, "r²SCAN": 0.78}, "phonon_energy_meV": {"HSE06": 68, "DD-r²SCAN": 69, "HISS": 69, "r²SCAN": 69}, "Huang_Rhys_factor": {"HSE06": 20.0, "DD-r²SCAN": 23.0, "HISS": 23.0, "r²SCAN": 9.2}}], "electron_capture": {"reaction": "Ca_Al–v_Al(-1) + e⁻ → Ca_Al–v_Al(-2)", "centre": "repulsive", "energy_released_eV": {"HSE06": 6.52, "DD-r²SCAN": 7.47, "HISS": 7.31, "r²SCAN": 6.17}, "barrier_on_the_curves_eV": {"HSE06": "over 2.5", "DD-r²SCAN": "over 2.5", "HISS": "over 2.5", "r²SCAN": "over 2.5"}, "Marcus's_barrier_eV": {"HSE06": "over 2.5", "DD-r²SCAN": "over 2.5", "HISS": "over 2.5", "r²SCAN": "over 2.5"}, "emitted_light_eV": {"HSE06": 5.0, "DD-r²SCAN": 5.76, "HISS": 5.6, "r²SCAN": 5.39}, "its_width_at_0_K_eV": {"HSE06": 0.81, "DD-r²SCAN": 0.84, "HISS": 0.84, "r²SCAN": 0.65}, "absorbed_light_that_frees_the_carrier_eV": {"HSE06": 7.59, "DD-r²SCAN": 9.05, "HISS": 8.88, "r²SCAN": 6.76}, "doubts_on_the_cross_section": "In HSE06 the capture releases over three times its relaxation energy, where one vibration gives far too little, and other routes usually take over.", "direct_multiphonon_cross_section_at_300_K_cm²": {"HSE06": "under 1e-24", "DD-r²SCAN": "under 1e-24", "HISS": "under 1e-24", "r²SCAN": "under 1e-24"}, "in_HSE06": {"coupling_eV_per_u½Å": 0.0074, "coupling_taken_at": "Ca_Al–v_Al(-1)", "Sommerfeld_factor_at_300_K": 0.011}}, "hole_capture": {"reaction": "Ca_Al–v_Al(-2) + h⁺ → Ca_Al–v_Al(-1)", "centre": "attractive", "energy_released_eV": {"HSE06": 1.6, "DD-r²SCAN": 2.68, "HISS": 2.13, "r²SCAN": 0.98}, "barrier_rests_on_an_extended_curve_in": "HSE06, DD-r²SCAN, HISS and r²SCAN", "barrier_on_the_curves_eV": {"HSE06": 0.04, "HISS": 0.07, "r²SCAN": 0.08}, "Marcus's_barrier_eV": {"HSE06": 0.02, "DD-r²SCAN": 0.16, "HISS": 0.04, "r²SCAN": 0.03}, "emitted_light_eV": {"HSE06": 0.52, "DD-r²SCAN": 1.1, "HISS": 0.57, "r²SCAN": 0.39}, "its_width_at_0_K_eV": {"DD-r²SCAN": 0.76}, "absorbed_light_that_frees_the_carrier_eV": {"HSE06": 3.11, "DD-r²SCAN": 4.39, "HISS": 3.85, "r²SCAN": 1.76}, "doubts_on_the_cross_section": "An attractive centre often captures much faster through its hydrogen-like states.", "direct_multiphonon_cross_section_at_300_K_cm²": {"HSE06": 9.4e-15, "DD-r²SCAN": 3.3e-16, "HISS": 6.2e-15, "r²SCAN": 2.5e-15}, "its_range_among_the_hybrids_in_decades": 1.5, "in_HSE06": {"coupling_eV_per_u½Å": 0.011, "coupling_taken_at": "Ca_Al–v_Al(-1)", "Sommerfeld_factor_at_300_K": 31.0, "coefficient_at_300_K_cm³_per_s": 7.5e-08, "cross_section_cm²": {"150 K": 1.8e-14, "450 K": 6.7e-15}, "its_activation_energy_near_300_K_eV": -0.02}}, "agreement_between_methods": {"the_level_lies": {"in the gap's lower half": "HSE06, DD-r²SCAN, HISS and r²SCAN"}, "the_lower_barrier_on_the_curves_is": {"the hole's": "HSE06, DD-r²SCAN, HISS and r²SCAN"}, "the_electron's_capture_is": {"inverted": "HSE06, DD-r²SCAN, HISS and r²SCAN"}, "the_hole's_capture_is": {"inverted": "HSE06, DD-r²SCAN, HISS and r²SCAN"}, "range_of_λ_among_the_hybrids_as_percent_of_its_mean": 23}, "atoms_in_HSE06": {"orbital_that_takes_the_carrier": "By Löwdin's projections at x = 0.5 and one k-point, which can make like atoms differ, it has 66% on O13 (mostly p) and 9% on O16 (mostly p), and 3% on the half of the atoms that is furthest from the defect.", "bonds_and_near_distances_that_change_most_Å_from_-1_to_-2": ["O15–Al3 1.942 → 2.096", "Al2–O13 1.985 → 1.835", "O13–Al3 1.894 → 1.761", "Al4–O13 1.869 → 1.763", "Al2–O14 1.881 → 1.986", "Al4–O17 1.882 → 1.971", "O3–O9 3.932 → 3.988", "O10–O9 2.643 → 2.680", "O13–O4 4.015 → 3.981"], "shortest_distances_between_a_vacancy's_neighbours_Å": ["O–O 1.45 → 1.45 (2.53 in the perfect crystal)", "O–O 2.52 → 2.52 (2.53 in the perfect crystal)", "O–O 2.59 → 2.59 (2.73 in the perfect crystal)", "O–O 2.63 → 2.62 (2.62 in the perfect crystal)", "O–O 2.65 → 2.65 (2.53 in the perfect crystal)", "O–O 2.64 → 2.68 (2.53 in the perfect crystal)"], "columns": "atom | place at x = 0, in Å from the defect's middle | move to x = 1, in Å | moments at x = 0 and 1, in μB | Bader charges likewise", "nearest_atoms": ["Al1 | -0.52 -0.29 -0.72 | 0.00 0.01 0.00 | 0.00 0.00 | 2.58 2.58", "Ca1 | 1.55 0.86 1.98 | 0.00 0.00 0.01 | 0.00 0.00 | 1.58 1.57", "O1 | 0.43 -0.85 2.67 | 0.00 0.00 0.00 | 0.00 0.00 | -0.90 -0.90", "O2 | 0.31 1.06 0.19 | 0.01 0.00 0.01 | 0.00 0.00 | -1.68 -1.69", "O3 | -1.31 1.18 -1.70 | 0.01 0.03 0.04 | 0.02 0.00 | -1.71 -1.72", "O4 | 1.14 -0.42 -1.65 | 0.00 0.00 0.01 | 0.00 0.00 | -1.72 -1.72", "O5 | -2.15 -0.18 0.34 | 0.00 0.00 0.00 | 0.00 0.00 | -1.72 -1.72", "O6 | -1.46 -1.67 -1.63 | 0.01 0.00 0.01 | 0.01 0.00 | -1.72 -1.73", "O7 | -0.83 -1.57 2.67 | 0.00 0.00 0.00 | 0.00 0.00 | -0.88 -0.88", "O8 | 0.22 -1.82 0.27 | 0.01 0.00 0.01 | 0.00 0.00 | -1.72 -1.72", "O9 | 0.23 -1.61 -4.00 | 0.02 -0.02 0.01 | 0.01 0.00 | -1.70 -1.71", "O10 | 0.23 1.03 -4.02 | 0.03 0.02 0.02 | 0.02 0.00 | -1.69 -1.71", "O11 | 1.04 2.80 2.68 | 0.00 0.00 0.00 | 0.00 0.00 | -1.68 -1.68", "O12 | -1.22 1.04 2.80 | 0.00 0.00 0.00 | 0.00 0.00 | -1.70 -1.70", "O13 | -2.11 -0.31 -4.01 | 0.04 0.03 0.02 | 0.74 0.00 | -1.04 -1.71", "Al2 | -0.44 -0.29 -5.09 | -0.08 0.00 0.10 | 0.01 0.00 | 2.59 2.59", "Al3 | -2.87 -1.68 -2.94 | 0.09 0.11 -0.08 | 0.01 0.00 | 2.59 2.59", "Al4 | -2.95 1.18 -4.76 | 0.04 -0.09 0.04 | 0.01 0.00 | 2.58 2.58", "O14 | 1.17 -0.16 -6.06 | -0.01 0.01 0.01 | 0.00 0.00 | -1.73 -1.73", "O15 | -3.62 -2.95 -1.68 | 0.00 0.01 0.00 | 0.00 0.00 | -1.73 -1.73", "O16 | -3.63 -0.16 -6.00 | -0.05 0.01 -0.07 | 0.08 0.00 | -1.67 -1.73", "O17 | -3.63 2.37 -6.05 | -0.01 -0.01 0.01 | 0.00 0.00 | -1.73 -1.73"]}, "curves_in_HSE06": {"columns": "x | Q in u½Å | the cell's energy in eV above its own minimum, of Ca_Al–v_Al(-1) | of Ca_Al–v_Al(-2). Brackets mark a point that the curve leaves out, as one charge's electrons are changing their state there or before it, and a dash one that wasn't obtained.", "points": ["-1.62 | -2.39 | 2.609 | 7.179", "-1.20 | -1.77 | 1.405 | 5.116", "-0.79 | -1.17 | 0.605 | 3.450", "-0.39 | -0.58 | 0.147 | 2.126", "0.00 | 0.00 | 0.000 | 1.122", "0.25 | 0.37 | 0.058 | 0.641", "0.50 | 0.74 | 0.224 | 0.290", "0.75 | 1.11 | 0.470 | 0.074", "1.00 | 1.48 | (0.680) | 0.000", "1.35 | 1.99 | (0.907) | 0.149", "1.69 | 2.50 | – | 0.613", "2.03 | 3.00 | – | 1.415", "2.38 | 3.51 | – | 2.619"]}, "host_crystal": {"primitive_cell_Å": ["-4.7596 0.0000 0.0000", "2.3798 -4.1219 0.0000", "-2.3798 1.3740 4.3321"], "supercell_matrix": [[-2, -3, -1], [0, 2, -1], [3, 0, -1]], "nearest_image_Å": 12.7, "means_over_directions_in_r²SCAN": {"optical_permittivity": 3.1, "static_permittivity": 10.1, "mean_longitudinal_optical_phonon_meV": 108}, "masses_of_one_band_and_valley_in_HSE06": {"electron": {"density_of_states": 0.38, "harmonic_mean": 0.38}, "hole": {"density_of_states": 2.1, "harmonic_mean": 0.9}}}, "notes_on_the_results": {"notes_with_values_in_HSE06_unless_they_name_another_method": ["This Ca_Al–v_Al(-1) lies 0.04 eV above the lowest that was found at that charge, which is no longer the defect as it's named. The level between the two charges' lowest states is at 1.63 eV from the valence band's edge.", "Ca_Al–v_Al(-1) is never the lowest charge among the forms that keep its name (a negative U), by at least 0.05 eV: 0 and -2 are equal at 1.65 eV from the valence band's edge.", "The search for starts, in HSE06 or r²SCAN, met a state well under its own lowest Ca_Al–v_Al(-1), at this charge or another, in which the host had rearranged further or another defect had formed. That state wasn't taken as a start.", "In HSE06 the carrier changes its orbital on the defect between the minima. The curves keep to one orbital, so barriers beyond that change are less sure."]}, "run_times": ["HSE06 relaxation and search for lower electronic states in our DFT code, 3 runs (189 atoms): 19 to 30 s each on one H100.", "HSE06 in our DFT code: both charges' relaxations, the points of both curves, and the searches for lower electronic states (189 atoms): 176 s on one H100.", "HSE06 relaxation of the perfect supercell, and band edges in the primitive cell, in our DFT code (190 atoms): 22 s on one H200.", "HSE06 electron–phonon couplings with the band edges in our DFT code (189 atoms): 106 s on one H100.", "DD-r²SCAN in our DFT code: both charges' relaxations, the points of both curves, and the searches for lower electronic states (189 atoms): 218 s on one H100.", "DD-r²SCAN relaxation of the perfect supercell, and band edges in the primitive cell, in our DFT code (190 atoms): 14 s on one H200.", "HISS in our DFT code: both charges' relaxations, the points of both curves, and the searches for lower electronic states (189 atoms): 325 s on one H100.", "HISS relaxation of the perfect supercell, and band edges in the primitive cell, in our DFT code (190 atoms): 28 s on one H200.", "r²SCAN in our DFT code: both charges' relaxations, the points of both curves, and the searches for lower electronic states (189 atoms): 981 s on 32 vCPUs (AMD EPYC 9755).", "r²SCAN relaxation of the perfect supercell, and band edges in the primitive cell, in our DFT code (190 atoms): 12 s on 32 vCPUs (AMD EPYC)."]}